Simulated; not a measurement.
{"formula": "Fe6PdPt3", "space_group": "P2_1/m", "property": "magnetic ground state among collinear orders", "method": {"name": "r²SCAN", "program": "dft", "known_error": "On metals of V to Ni other than oxides and halides in our tests, it told rightly whether a magnet has a net moment or is an antiferromagnet in 82 of 96, made strong magnets' net moments 14% too large on average, and gave moments to 13 of 22 that have no magnetic order. Its competing phases and elements may have used any of our builds. Put on one zero, their energies agreed within 0.13 meV per atom in nine of ten, but about one magnetic run in fifty ended in another state."}, "notes": ["The moments are spins alone, and a site's is that within a sphere whose radius is about 0.4 of its atom's shortest bond.", "A label such as Fe1 counts that element's sites, in the structure's order.", "The values with spin–orbit coupling rest on a further run, with no atom moved and the spins started along c. All the others leave it out.", "Moments that are too large can reverse the polarisation's sign, as they do in iron.", "r²SCAN puts the magnetic metals Cr, Fe and Co too low in energy beside many of their compounds, so one that has been made can seem unstable, most of all where that element is among its competing phases.", "In our tests r²SCAN made most magnetic metals' net moments too large, a few by over half. A weak moment can be several times too large, and even a large one may not be real."], "caution": "Some of these results are doubtful; see the notes after them.", "values": {"magnetic_order": "ferromagnetic", "kind_of_order_is_decided_in_this_method": true, "net_moment_μB_per_formula_unit": 20.08, "magnetisation_T": 1.72, "site_moments_μB": {"Fe1": 3.25, "Fe2": 2.91, "Fe3": 3.22, "Fe4": 3.22, "Fe5": 3.28, "Fe6": 3.23, "Pd": 0.35, "Pt1": 0.48, "Pt2": 0.42, "Pt3": 0.44}, "spin_polarisation_at_fermi_level_percent": -57, "with_spin_orbit": {"sizes_of_spin_moments_μB": {"Fe": {"from": 2.91, "to": 3.28}, "Pd": 0.35, "Pt": 0.44}, "net_spin_moment_μB_per_formula_unit": 20.07}, "without_it_on_the_same_k_points": {"sizes_of_spin_moments_μB": {"Fe": {"from": 2.91, "to": 3.29}, "Pd": 0.35, "Pt": 0.45}, "net_spin_moment_μB_per_formula_unit": 20.15}, "list_of_orders": [{"order": "parallel spins", "energy_meV_per_magnetic_atom": 0}, {"order": "spins opposed in none of the Fe2–Fe3 pairs at 2.45 Å, none of the Fe1–Fe2 pairs at 2.64 Å, none of the Fe2–Fe6 pairs at 2.65 Å, none of the Fe1–Fe3 pairs at 2.74 Å and all of the Fe4–Fe5 pairs at 2.83 Å", "energy_meV_per_magnetic_atom": 35}, {"order": "spins opposed in none of the Fe2–Fe3 pairs at 2.45 Å, none of the Fe1–Fe2 pairs at 2.64 Å, none of the Fe2–Fe6 pairs at 2.65 Å, all of the Fe1–Fe3 pairs at 2.74 Å and all of the Fe4–Fe5 pairs at 2.83 Å", "energy_meV_per_magnetic_atom": 41}, {"order": "spins opposed in all of the Fe2–Fe3 pairs at 2.45 Å, none of the Fe1–Fe2 pairs at 2.64 Å, none of the Fe2–Fe6 pairs at 2.65 Å, all of the Fe1–Fe3 pairs at 2.74 Å and none of the Fe4–Fe5 pairs at 2.83 Å", "energy_meV_per_magnetic_atom": 95}]}, "structure": {"cell": {"a": 7.16, "b": 4.374, "c": 9.45, "beta": 112.8}, "sites": [["Fe", "2e", 0.0234, 0.25, 0.1749], ["Fe", "2e", 0.0322, 0.25, 0.6893], ["Fe", "2e", 0.2087, 0.25, 0.9693], ["Fe", "2e", 0.4028, 0.25, 0.7715], ["Fe", "2e", 0.6268, 0.25, 0.5815], ["Fe", "2e", 0.8271, 0.25, 0.3882], ["Pd", "2e", 0.6148, 0.25, 0.0784], ["Pt", "2e", 0.2095, 0.25, 0.4709], ["Pt", "2e", 0.4258, 0.25, 0.2804], ["Pt", "2e", 0.81, 0.25, 0.8781]], "relaxed_in": "r²SCAN", "starting_structure": "a calculated one from the Alexandria database"}, "ground_state": {"method": "r²SCAN", "program": "dft", "energy_above_hull_meV_per_atom": 61}, "notes_on_the_results": {"notes": ["By their coarse meshes of k-points, the list's energies can be several meV off.", "The polarisation is averaged over about 0.1 eV, and is negative since it favours the minority spin.", "This is the lowest state found from 47 collinear starts. The list's distances and energies, per Fe, are from rougher runs with fewer k-points, on the structure relaxed from parallel spins. With the two compared states relaxed and with the full k-points, the best other state lies 28 meV per Fe higher. The list leaves out further states, from +47 up."]}}